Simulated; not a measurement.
{"formula": "Ba3SrTa2O9", "space_group": "P6_3/mmc", "property": "relaxed structure and formation energy", "method": {"name": "r²SCAN", "program": "dft", "known_error": "On oxides and halides in our tests, it missed measured formation enthalpies by 0.07 eV per atom and volumes by 1% on average. Its competing phases and elements may have used one too. Put on one zero, their energies agreed within 0.13 meV per atom in nine of ten, but about one magnetic run in fifty ended in another state."}, "notes": ["The values with spin–orbit coupling rest on a further run, with no atom moved. All the others leave it out.", "The hull is built from a list of measured and predicted phases of these elements, in the same method. Most of those were relaxed by a learned potential and then loosely by DFT, which in a few left the potential's cell as it was.", "In our tests the cohesive energies of 22 transition metals missed by 0.4 eV per atom on average, and a compound carries its elements' errors in proportion.", "A label such as Ba1 counts that element's sites, in the structure's order.", "The formation energy is relative to bcc Ba, fcc Sr (ferromagnetic in r²SCAN, unlike the real metal; the moments lower that metal by about 8 meV per Sr atom), bcc Ta and O₂ molecules.", "A real form can lie above another if it is made at high pressure or temperature. DFT can also misrank two forms, as r²SCAN puts rutile above anatase, and hcp Co above bcc.", "In a wide-gap oxide of Ti, V, Nb, Ta, Mo or W, the gap in r²SCAN is typically 0 to 15% below the measured edge of absorption, by our tests."], "caution": "Some of these results are doubtful; see the notes after them.", "structure": {"cell": {"a": 6.025, "c": 15.852}, "sites": [["Ba", "2b", 0, 0, 0.25], ["Ba", "4f", "1/3", "2/3", 0.1237], ["Sr", "2a", 0, 0, 0], ["Ta", "4f", "1/3", "2/3", 0.6564], ["O", "6h", 0.5178, 0.0356, 0.25], ["O", "12k", 0.1731, 0.3462, 0.6021]], "relaxed_in": "r²SCAN", "before_relaxation": {"source": "a calculated one from the Materials Project", "space_group": "P6_3/mmc", "cell": {"a": 6.095, "c": 15.99}, "sites": [["Ba", "2b", 0, 0, 0.25], ["Ba", "4f", "1/3", "2/3", 0.1234], ["Sr", "2a", 0, 0, 0], ["Ta", "4f", "1/3", "2/3", 0.6563], ["O", "6h", 0.518, 0.036, 0.25], ["O", "12k", 0.1736, 0.3472, 0.6015]]}}, "values": {"formation_energy_eV_per_atom": -3.26, "energy_above_hull_meV_per_atom": 15, "cohesive_energy_eV_per_atom": 6.55, "band_gap_eV": 4.47, "gap_is_direct": true, "least_direct_gap_eV": 4.47, "density_g_per_cm3": 6.7, "volume_Å3_per_atom": 16.61, "magnetic_order": "none", "formation_energy_with_spin_orbit_eV_per_atom": -3.259, "band_gap_with_spin_orbit_eV": 4.4, "least_direct_gap_with_spin_orbit_eV": 4.4, "dimensions_of_bonding": 3, "is_polar": false, "nearest_neighbours_Å": {"Ta–O": 1.88, "Sr–O": 2.43, "Ba–O": 2.78}, "neighbours": {"Ba1": "12 O (6 at 2.96 and 6 at 3.02 Å) [BaO₁₂ anticuboctahedron]", "Ba2": "9 O (3 at 2.78 and 6 at 3.03 Å)", "Sr": "6 O at 2.43 Å [SrO₆ octahedron, angles 80 to 100°]", "Ta": "6 O (3 at 1.88 and 3 at 2.15 Å) [TaO₆ octahedron, uneven bonds, angles 78 to 101°]", "O1": "2 Ta at 2.15 Å (87° apart) and 4 Ba (2 at 2.78 and 2 at 3.02 Å)", "O2": "1 Ta at 1.88 Å, 1 Sr at 2.43 Å and 3 Ba (1 at 2.96 and 2 at 3.03 Å)"}, "shortest_distances_of_other_pairs_Å": {"Ta–Ta": 2.97, "Ba–Ta": 3.52, "Ba–Sr": 3.96}, "lowest_mixture_of_other_formulas": [{"formula": "Ba4Sr2Ta2O11", "space_group": "P1", "share_of_atoms": 0.518, "formation_energy_eV_per_atom": -3.202, "structure_is_from": "our own calculations"}, {"formula": "Ba5Ta4O15", "space_group": "P-3m1", "share_of_atoms": 0.436, "formation_energy_eV_per_atom": -3.315, "structure_is_from": "the Materials Project"}, {"formula": "Sr4Ta2O9", "space_group": "P2_1/c", "share_of_atoms": 0.045, "formation_energy_eV_per_atom": -3.276, "structure_is_from": "Alexandria"}], "energy_above_that_mixture_meV_per_atom": -5}, "measured": ["Measured: volume 16.34 Å³/atom (diffraction)."], "notes_on_the_results": {"notes": ["A learned potential took the relaxation's first steps, and DFT finished it. Its relaxation looked for no distortion of lower symmetry, except any that an order of spins or orbitals brings. A separate calculation of its harmonic phonons, in the same method, gave an imaginary mode. That may mean that the crystal would distort at 0 K. These values are for the structure as given.", "Through its 12 O, Ba1 shares faces with 6 Ba, 2 Sr and 6 Ta, and corners with 6 Ba. Through its 9 O, Ba2 shares faces with 4 Ba and 3 Ta, edges with 3 Sr, and corners with 6 Ba and 3 Ta. Through its 6 O, Sr shares faces with 2 Ba, edges with 6 Ba, and corners with 6 Ta. Through its 6 O, Ta shares faces with 6 Ba and 1 Ta, and corners with 3 Ba and 3 Sr.", "The crystal lies 15 meV per atom above another structure of this formula, a measured one (COD 2020162) in space group P6_3/m. That structure has a formation energy of −3.275 eV per atom and 16.5 Å³ per atom, and is listed with 30 atoms in its primitive cell. On its own mesh of k-points, that structure's gap is 4.7 eV in r²SCAN.", "The relaxed crystal is itself among the listed phases, one from the Materials Project, and the Materials Project or the COD lists a sample in its space group.", "No moments survive from a start with parallel spins.", "The band gap is direct, at Γ."]}, "run_times": {"relaxation_and_ground_state": ["The learned potential PET-MAD, first guess at the structure, which DFT may not use (30 atoms): 14 s on 4 vCPUs (Intel Xeon).", "r²SCAN single point, 3 runs (30 atoms): from 23 s (108 k-points) to 28 s (32 k-points, spin-polarised) on 4 vCPUs (Intel Xeon), summing to 74 s.", "r²SCAN relaxation (30 atoms, 32 k-points, 4 steps): 8 s on 16 vCPUs (AMD EPYC).", "r²SCAN single point with band energies, 2 runs (30 atoms, 32 k-points): 24 s (bands at 3 k-points) and 30 s (bands at 40 k-points) on 4 vCPUs (Intel Xeon).", "r²SCAN+SOC single point with band energies (30 atoms, 32 k-points, bands at 8 k-points): 20 s on 16 vCPUs (Intel Xeon).", "Together these used 17 vCPU-minutes."]}}